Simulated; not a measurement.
{"formula": "C4H6O3", "space_group": "P2_1/c", "property": "band gap under pressure", "method": {"name": "r²SCAN+rVV10, from cells of slightly less and more volume with the shape and atoms relaxed, at 0 K", "program": "dft", "known_error": "In our tests of r²SCAN on nine mostly stiff crystals without moments, the gap's dE/d ln V was on average 1.0 eV from the measured one and its dE/dP 7 meV per GPa, though a soft crystal's error per GPa can be many times that."}, "notes": ["Its molecules, chains or layers are only weakly bound to one another, so the modulus, and any slope per GPa, is rough.", "The remaining notes are on the crystal's structure and ground state.", "In a crystal of molecules, the gap in r²SCAN+rVV10 was typically 35 to 45% narrower than by G₀W₀ in our tests."], "caution": "The crystal's structure or ground state is in some doubt; see the notes after the results.", "structure": {"cell": {"a": 8.916, "b": 4.585, "c": 11.504, "beta": 113.88}, "sites": [["C", "4e", 0.1727, 0.0906, 0.1573], ["C", "4e", 0.2615, 0.1599, 0.3951], ["C", "4e", 0.2947, 0.0591, 0.8454], ["C", "4e", 0.3069, 0.1601, 0.2814], ["H", "4e", 0.1143, 0.6326, 0.5053], ["H", "4e", 0.1355, 0.1064, 0.3764], ["H", "4e", 0.191, 0.5798, 0.294], ["H", "4e", 0.3545, 0.0714, 0.4815], ["H", "4e", 0.4107, 0.5487, 0.3976], ["H", "4e", 0.5172, 0.2121, 0.2753], ["O", "4e", 0.0347, 0.1981, 0.1247], ["O", "4e", 0.2124, 0.5969, 0.5884], ["O", "4e", 0.4623, 0.0555, 0.3012]], "relaxed_in": "r²SCAN+rVV10", "starting_structure": "a measured one from the Crystallography Open Database"}, "values": {"gap_slope_with_pressure_meV_per_GPa": -102, "gap_slope_with_log_volume_eV": 1.38, "least_direct_gap_slope_with_log_volume_eV": 1.49, "hydrostatic_bulk_modulus_GPa": 13.6}, "ground_state": {"method": "r²SCAN+rVV10", "program": "dft", "energy_above_hull_meV_per_atom": 227, "band_gap_eV": 5.06, "magnetic_order": "none"}, "notes_on_the_results": {"notes": ["With 2% less and more volume (steps of 0.02 in ln V), and the shape and atoms relaxed, the pressure changes by +0.30 and −0.25 GPa, which is a bulk modulus of 13.6 GPa. Each 1% of volume changes a by 0.34%, b by 0.24% and c by 0.58%, and the angles too.", "The r²SCAN+rVV10 gap changes by −27 meV when squeezed and by +28 meV when stretched, so dE/d ln V is 1.38 eV and dE/dP is −101.5 meV per GPa.", "The least direct gap changes by −29 meV when squeezed and by +30 meV when stretched, so its dE/d ln V is 1.49 eV and its dE/dP is −109.6 meV per GPa.", "The remaining notes are on the crystal's structure and ground state.", "Its volume ends 7% smaller than in the measured structure from which it began. The calculation leaves out thermal and zero-point expansion.", "Another structure of this formula, a measured one (COD 1513282) in space group P2_1/c too, made of separate C₄H₆O₃ molecules whose atoms are bonded differently, lies 18 meV per atom below the crystal."]}, "run_times": {"this_property": ["r²SCAN+rVV10 relaxation in a fixed cell, 9 runs (52 atoms, 96 k-points): from 16 s (1 step) to 61 s (7 steps) on 16 vCPUs, summing to 5.6 min.", "r²SCAN+rVV10 single point with band energies, 3 runs (52 atoms, 30 k-points): from 17 s (bands at 31 k-points) to 19 s (bands at 55 k-points) on 16 vCPUs (Intel Xeon), summing to 55 s.", "Together these used 1.7 vCPU-hours."]}}